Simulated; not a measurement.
{"formula": "FeBO3", "space_group": "R-3c", "property": "orbital make-up of the electronic states", "method": {"name": "r²SCAN+U (U = 2.5 eV on Fe), with Löwdin's projections of the states", "program": "our DFT code", "known_error": "In our tests on eleven compounds of Cr to Ni, VASP's U, which acts on other orbitals than our DFT code's, gave the d states 1 to 9 points more of the valence edge, in one made the lowest empty state another band's, and moved the d states' centre up by up to 0.4 eV and the anion's p down by up to 0.6 in the five where those were compared, while another choice of orbitals often changes a share by 10 to 60% of itself."}, "notes": ["Our DFT code projects the states on free atoms' orbitals, made orthogonal by Löwdin's method, and our own script averages over energy, so counts and shares are approximate.", "A shell's centre is the mean energy of the middle 80% of its filled states, over all its element's atoms, and its marks are the means around their 10% and 90% points. Its count includes its share of the bonds, so a formally empty shell has one too.", "What a shell has below the lowest energy that is counted, as in the 2s bands of N, O and F, is left out, so its count can be short.", "Energies are from the valence-band top, and states are counted down to −12 eV. A shell may have gaps between its marks, so its centre is a mean and needn't be a level. Weight in a distant band can pull a mark far out, and the centre too.", "The U lowers the filled states of the shell that it acts on and raises the empty ones, so these figures depend on its size.", "The shares of the highest filled and the lowest empty state are means over any states that are degenerate with them. Those within 0.3 eV can differ, since a flatter band nearby can outweigh that state.", "The rest of the states lies in shells that aren't named, such as most elements' outer s, or in no orbital, as between the atoms. Most metals' empty p shells aren't projected on, so their neighbours' counts and shares take in part of that weight.", "The remaining notes are on the crystal's structure and ground state.", "In our tests on oxides, the gap in r²SCAN with a U missed measured ones by 0.5 eV on average, and was about as often too wide as too narrow.", "r²SCAN+U can choose the wrong magnetic order, or give one to a crystal that really has none."], "values": {"filled_shells": {"Fe 3d": {"electrons_per_atom": 5.6, "centre_eV": -5.83, "lower_mark_eV": -7.4, "upper_mark_eV": -1.9}, "B 2p": {"electrons_per_atom": 1.0, "centre_eV": -4.89, "lower_mark_eV": -7.0, "upper_mark_eV": -2.2}, "O 2p": {"electrons_per_atom": 5.0, "centre_eV": -3.23, "lower_mark_eV": -6.6, "upper_mark_eV": -0.6}}, "shares_within_0.3_eV_of_the_valence_band_top_percent": {"O 2p": 86, "Fe 3d": 11, "the rest": 2}, "shares_within_0.3_eV_of_the_conduction_band_bottom_percent": {"Fe 3d": 92, "O 2p": 6, "B 2p": 1, "the rest": 1}, "shares_of_the_highest_filled_state_percent": {"O 2p": 89, "Fe 3d": 9, "the rest": 2}, "shares_of_the_lowest_empty_state_percent": {"Fe 3d": 94, "O 2p": 4, "B 2p": 1, "the rest": 1}}, "structure": {"cell": {"a": 4.633, "c": 14.535}, "sites": [["Fe", "6b", 0, 0, 0], ["B", "6a", 0, 0, 0.25], ["O", "18e", 0.2972, 0, 0.25]], "relaxed_in": "r²SCAN+U (U = 2.5 eV on Fe)", "starting_structure": "a measured one from the Crystallography Open Database"}, "ground_state": {"method": "r²SCAN+U", "program": "our DFT code", "energy_above_hull_meV_per_atom": 0, "magnetic_order": "antiferromagnetic"}, "run_times": {"this_property": ["Our DFT code, r²SCAN+U single point with density of states (10 atoms, 7×7×7 k-mesh, 14×14×14 k-mesh for the density of states, spin-polarised): 22 s on 16 vCPUs (AMD EPYC)."]}}